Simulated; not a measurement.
{"formula": "La7Pt2Ag2", "space_group": "Imm2", "property": "Bader charges", "method": {"name": "r²SCAN, with Bader's analysis of the density", "program": "our DFT code", "known_error": "In our tests on over 100 crystals, our DFT code's and VASP's mean charges of an element differed by 0.01 e in the median, and by about 0.3 e at most, in perchlorates, where our DFT code's match a calculation with all the electrons."}, "notes": ["Sites are numbered by element in the order of the structure's list, and are given only where an element's atoms differ by 0.05 e or more.", "A Bader charge is not an oxidation state: in a salt it's usually smaller, and in an alloy it also counts how the atoms share the space.", "Our own script averages the atoms' charges, and gives any maximum of the density on a bond between two like atoms of a non-metal or metalloid to those atoms.", "The values leave out spin–orbit coupling.", "The remaining notes are on the crystal's structure and ground state.", "r²SCAN can give a metal moments that are too large, or that the real one lacks, and can choose the wrong order."], "caution": "Some of these results are doubtful; see the notes after them.", "structure": {"cell": {"a": 4.01, "b": 16.472, "c": 10.3}, "sites": [["La", "2a", 0, 0, 0], ["La", "4d", 0, 0.1232, 0.3922], ["La", "4d", 0, 0.3083, 0.597], ["La", "4d", 0, 0.3668, 0.249], ["Pt", "4d", 0, 0.2394, 0.8954], ["Ag", "2a", 0, 0, 0.6446], ["Ag", "2b", 0, 0.5, 0.7401]], "relaxed_in": "r²SCAN", "starting_structure": "a calculated one from the Alexandria database"}, "values": {"mean_charges_e": null}, "ground_state": {"method": "r²SCAN", "program": "our DFT code", "energy_above_hull_meV_per_atom": 48, "magnetic_order": "antiferromagnetic"}, "notes_on_the_results": {"notes": ["A run for this analysis departs from the ground state's: a moment differs by 0.22 μB. So one of the two isn't converged, or they are in different states. For that reason its figures, which follow, don't count as the crystal's values.", "Bader charges, in e, as each element's mean: La +1.04, Pt −2.17 and Ag −1.46.", "Where an element's atoms differ, their charges by site are: La1 +0.72, La2 +1.21, La3 +0.95 and La4 +1.11.", "The atoms' regions have mean volumes, in Å³, of: La 28.6, Pt 34.8 and Ag 35.4.", "The remaining notes are on the crystal's structure and ground state.", "In its magnetic order, a distortion strains the crystal by up to 0.8% and shifts atoms by up to 0.04 Å, which is averaged out in the structure that is given."]}, "run_times": {"this_property": ["Our DFT code, r²SCAN single point with Bader charges (22 atoms, 225 k-points, spin-polarised): 32 min on 32 vCPUs (Intel Xeon)."]}}